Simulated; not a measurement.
{"property": "capture of carriers at a defect's level", "host": "α-Al₂O₃", "formula": "Al2O3", "space_group": "R-3c", "defect": "Ca on a site of Al", "symbol": "Ca_Al", "level": "(+2/+1)", "series": ["Capture at the levels of Ca_Al in α-Al₂O₃", "Capture at the (+2/+1) level of Ca_Al in α-Al₂O₃, alone and with a neighbouring defect", "Capture at the (+2/+1) level of defects on a site of Al in α-Al₂O₃", "Capture at the (+2/+1) level of Ca on a cation's site, in several hosts"], "method": "Every value is calculated by DFT, and not measured, in our plane-wave PAW DFT code. Each is under its method's name: the screened hybrid HSE06; DD-r²SCAN, which is r²SCAN with a share of 1/ε∞ = 0.322 of unscreened exact exchange; the middle-range hybrid HISS; or plain r²SCAN, whose gap is too narrow. The cell has 190 sites, on r²SCAN's lattice, with one mean-value k-point and smooth cutoffs centred on 510 eV (HSE06 and HISS) and 540 eV (DD-r²SCAN and r²SCAN). Each charge's start came from a search of many sites, shapes and spins in r²SCAN and HSE06, on an earlier build. HSE06 relaxed those starts. To find two states that a downhill path joins, one charge's structure is then given the other charge and relaxed. Each method relaxed both states at those spins, and followed each along the line through the minima, with closed shells kept unpolarised. Lower electronic states were searched for at both minima's structures, and not at the other points. The points take a looser SCF tolerance than the default, which moved a test's energy by under 0.2 meV. Where the carrier leaves its orbital on the defect, the difference of the two curves is extended as a straight line. Levels have Kumagai and Oba's correction (Phys. Rev. B 89, 195205), and count from that method's own band edges. The ions beyond the cell are added, as a second vibration that a point charge displaces, to the relaxation energies, Huang–Rhys factors, light, barriers and cross-sections. Cross-sections follow Alkauskas, Yan and Van de Walle (Phys. Rev. B 90, 075202), on each method's anharmonic curves. All take HSE06's electron–phonon coupling with the bands within 26 meV of the edge, uncorrected for the cell's charge, and a point charge's Sommerfeld factor at HSE06's harmonic mean mass. That analysis is by our own code. There is no spin–orbit coupling, dispersion term, vibrational entropy or narrowing of the gap by vibrations.", "lab_check": {"result": "This kind missed most of the marks that were set before it was compared with measurements. Only its levels passed. The figures are HSE06's, mostly for Si, Ge and GaN, and no gate oxide or silicon nitride was checked.", "levels": "Passed in HSE06 and DD-r²SCAN, and missed in the other two. 55 of 57 were found, and missed by 0.13 eV on average (10% of the gap), and by up to 0.67. DD-r²SCAN's missed by 0.13, HISS's by 0.18 and r²SCAN's by 0.28. Differences within a host missed by 0.14 eV, which is 90% of their mean size, though those over 0.2 eV had the right sign in 93% of pairs. The only three in oxides (Ga₂O₃ and ZnO) were all about 0.4 eV too shallow (34 to 71% of their depth). HSE06's gaps of GaN and AlN are 8% too narrow, and the other hybrids' 5 to 16% too wide. Oxides' gaps may be further off.", "relaxation_energies": "Missed. 20 were too large by 0.17 eV on average (53% of the measured mean), as an offset and not a factor, and the other hybrids' were larger still. In GaN about 0.07 eV of that comes from how the measured ones are defined. Changes within a host were good to 28%, and those over 0.1 eV had the right sign in 96% of pairs. Ten phonon energies were 37% too low, largely as they leave out the ions beyond the cell.", "light": "Missed. All 16 energies were too low, by 0.45 eV on average (17%; DD-r²SCAN's missed by 12% and HISS's by 11%) and by up to 1.3 in ZnO, though changes over 0.2 eV within a host all had the right sign. Ten widths in GaN were within 11% on average, but their order was unreliable.", "cross_sections": "Missed badly. 30 of 44 got a value. The 16 that release under three times their relaxation energy were off by a median factor of 10, and by up to 10⁵. The other 14 were off by a median factor of about 6,000, and by up to 10¹⁰ or more, nearly all too low, as were all 7 at attractive centres.", "barriers": "Missed. The cross-sections' own had a value for only 11, which missed by 0.02 eV on average, or as much as their size. Of the 16 classical barriers on the curves, 8 were under 0.1 eV, and the rest were 0.12 to 2.3 eV. So a high barrier or a small cross-section here doesn't show that the real capture is slow."}, "known_error": "A random sample, of 69 levels of 25 defects, was repeated in HSE06 in a cell about twice as large, at one k-point. In gaps over 2 eV the levels moved by 0.3% of the gap on average, the relaxation energies by 1.5% of their mean and the barriers by 5% of theirs. In narrower gaps those were 1.3%, 7% and 27%, the last mostly in a few cases. Cross-sections typically moved under twofold, but at worst by over 10⁵ (in Ge). By the later, fuller set of those repeats, about one in nine distances between the minima, and one in seven Huang–Rhys factors, moved by 10% or more. Searching 26 crossings in all coordinates changed their barriers by about 20% of their mean, and lowered 5 by over 0.1 eV. In a small cell, VASP's HSE06 repeated 172 sums of the two relaxation energies to 0.3% of their mean in the wider gaps, and to 0.5% in the narrower. In one more it ended in another electronic state, and was 55% higher. A barrier that rests on an extended curve is rough. Searching 61 defects again, with three times the random moves, found a lower state at 7 of their 183 stable charges (4%).", "definitions": "Q is the mass-weighted distance along the straight line from the higher charge's minimum (x = 0) to the lower's (x = 1). A charge's relaxation energy is its energy at the other's structure above its own minimum. Its phonon energy is from the cell's curvature along Q about that minimum, and its Huang–Rhys factor counts the phonons in its relaxation. A barrier on the curves is the least classical energy at which the two states meet, with the carrier at its band's edge. Tunnelling or a crossing off the line can make a real activation energy far lower, and a repulsive centre's field adds to it. Marcus's is (released − λ)²/4λ, for the mean relaxation energy λ, where the two are within twofold. A capture is inverted if it releases more than the final charge's relaxation energy. Light's energies are vertical ones, between the level and that band's edge. They're given where they lie in the gap and both charges keep the carrier on the defect, and don't show that it glows. A width is at half height, for a Gaussian. It takes one vibration along the line for all those in the cell, and so is narrower than they would give wherever soft and stiff ones both take part. A cross-section is for direct capture by many phonons alone, into one final structure, and is the coefficient over √(3kT/m), with the density-of-states mass. It leaves out capture through excited or hydrogen-like states, other vibrations, Auger capture and light, so a real one can be far larger. The carrier is taken to be in its band, though many oxides trap holes by themselves. A host's atom between the sites, with an empty site beside it, has sometimes just swung aside by about 1 Å, with its bonds whole. A small v is a vacancy.", "notes_with_values_in_HSE06_unless_they_name_another_method": ["Some of these results are doubtful; see the notes after them."], "band_gap_eV": {"HSE06": 8.11, "DD-r²SCAN": 10.15, "HISS": 9.45, "r²SCAN": 7.15}, "level_above_valence_band_eV": {"HSE06": 0.28, "DD-r²SCAN": 1.27, "HISS": 0.69, "r²SCAN": -0.26}, "distance_between_the_minima_u½Å": {"HSE06": 1.68, "DD-r²SCAN": 2.43, "HISS": 1.82, "r²SCAN": 1.14}, "longest_move_of_an_atom_Å": {"HSE06": 0.17, "DD-r²SCAN": 0.2, "HISS": 0.18, "r²SCAN": 0.1}, "part_of_each_relaxation_energy_from_ions_beyond_the_cell_eV": 0.39, "states": [{"charge": 2, "net_spin_μB": 3, "structure_in_HSE06": "One Ca lies 0.30 Å from a 6-fold site of Al, with 6 O at 2.16 to 2.27 Å.", "relaxation_is_a_rough_one_from_an_extended_curve_in": "HSE06, HISS and r²SCAN", "relaxation_energy_eV": {"HSE06": 1.13, "DD-r²SCAN": 1.46, "HISS": 1.48, "r²SCAN": 0.56}, "phonon_energy_meV": {"HSE06": 53, "DD-r²SCAN": 45, "HISS": 55, "r²SCAN": 38}, "Huang_Rhys_factor": {"HSE06": 18.0, "DD-r²SCAN": 27.0, "HISS": 23.0, "r²SCAN": 8.0}}, {"charge": 1, "net_spin_μB": 2, "structure_in_HSE06": "One Ca lies 0.30 Å from a 6-fold site of Al, with 6 O at 2.08 to 2.29 Å.", "relaxation_energy_eV": {"HSE06": 1.48, "DD-r²SCAN": 1.91, "HISS": 1.92, "r²SCAN": 0.58}, "phonon_energy_meV": {"HSE06": 63, "DD-r²SCAN": 51, "HISS": 64, "r²SCAN": 56}, "Huang_Rhys_factor": {"HSE06": 21.0, "DD-r²SCAN": 33.0, "HISS": 28.0, "r²SCAN": 6.9}}], "electron_capture": {"reaction": "Ca_Al(+2) + e⁻ → Ca_Al(+1)", "centre": "attractive", "energy_released_eV": {"HSE06": 7.83, "DD-r²SCAN": 8.88, "HISS": 8.76, "r²SCAN": 7.41}, "barrier_rests_on_an_extended_curve_in": "HSE06, DD-r²SCAN and HISS", "barrier_on_the_curves_eV": {"HSE06": "over 2.5", "DD-r²SCAN": "over 2.5", "HISS": "over 2.5", "r²SCAN": "not found, as the level stops moving"}, "Marcus's_barrier_eV": {"HSE06": "over 2.5", "DD-r²SCAN": "over 2.5", "HISS": "over 2.5", "r²SCAN": "over 2.5"}, "emitted_light_eV": {"HSE06": 6.36, "DD-r²SCAN": 6.97, "HISS": 6.83, "r²SCAN": 6.84}, "its_width_at_0_K_eV": {"DD-r²SCAN": 0.77, "HISS": 0.9, "r²SCAN": 0.5}, "no_cross_section": "No usable electron–phonon coupling was obtained."}, "hole_capture": {"reaction": "Ca_Al(+1) + h⁺ → Ca_Al(+2)", "centre": "repulsive", "energy_released_eV": {"HSE06": 0.28, "DD-r²SCAN": 1.27, "HISS": 0.69, "r²SCAN": -0.26}, "barrier_rests_on_an_extended_curve_in": "DD-r²SCAN", "barrier_on_the_curves_eV": {"DD-r²SCAN": 0.02}, "Marcus's_barrier_eV": {"HSE06": 0.2, "DD-r²SCAN": 0.02, "HISS": 0.15, "r²SCAN": 0.3}, "absorbed_light_that_frees_the_carrier_eV": {"HSE06": 1.76, "DD-r²SCAN": 3.18, "HISS": 2.61, "r²SCAN": 0.31}, "no_cross_section": "No usable electron–phonon coupling was obtained."}, "agreement_between_methods": {"the_level_lies": {"in the gap's lower half": "HSE06, DD-r²SCAN and HISS", "outside the gap": "r²SCAN"}, "the_lower_barrier_on_the_curves_is": {"the hole's": "HSE06, DD-r²SCAN and HISS"}, "the_electron's_capture_is": {"inverted": "HSE06, DD-r²SCAN, HISS and r²SCAN"}, "the_hole's_capture_is": {"not inverted": "HSE06, DD-r²SCAN, HISS and r²SCAN"}, "range_of_λ_among_the_hybrids_as_percent_of_its_mean": 26}, "atoms_in_HSE06": {"orbital_that_takes_the_carrier": "By Löwdin's projections at x = 0.5 and one k-point, which can make like atoms differ, it has 40% on O3 (mostly p) and 34% on O8 (mostly p), and 10% on the half of the atoms that is furthest from the defect.", "bonds_and_near_distances_that_change_most_Å_from_+2_to_+1": ["O3–O8 2.14 → 2.38", "O8–Al4 1.971 → 1.810", "O8–Al2 2.125 → 1.983", "O3–Ca1 2.164 → 2.077", "Al2–O7 1.821 → 1.907", "Al3–O11 1.897 → 1.977", "O3–Al1 1.867 → 1.793"], "columns": "atom | place at x = 0, in Å from the defect's middle | move to x = 1, in Å | moments at x = 0 and 1, in μB | Bader charges likewise", "nearest_atoms": ["Ca1 | 0.00 0.00 0.00 | 0.02 0.07 0.01 | 0.07 0.05 | 1.57 1.56", "O1 | -1.19 1.71 -0.59 | -0.02 0.02 -0.01 | 0.41 0.41 | -1.33 -1.34", "O2 | 2.07 0.18 -0.59 | 0.02 0.00 0.00 | 0.41 0.43 | -1.33 -1.31", "O3 | -0.88 -1.89 -0.59 | 0.03 0.16 0.01 | 0.41 0.00 | -1.33 -1.67", "O4 | -1.52 0.02 1.68 | 0.00 0.02 0.01 | 0.01 0.01 | -1.68 -1.68", "O5 | 0.74 -1.32 1.68 | 0.00 0.01 0.00 | 0.01 0.01 | -1.68 -1.68", "O6 | 0.78 1.31 1.68 | 0.02 0.02 0.03 | 0.01 0.00 | -1.68 -1.69", "O7 | 0.93 -1.31 -2.64 | 0.00 -0.03 -0.01 | 0.01 0.01 | -1.72 -1.71", "Al1 | -2.49 -1.44 -1.43 | 0.06 0.01 0.04 | 0.01 0.00 | 2.59 2.59", "Al2 | 0.04 -2.76 -1.97 | -0.07 -0.04 0.11 | 0.01 0.00 | 2.58 2.59", "O8 | -0.76 -4.02 -0.46 | 0.05 -0.08 -0.07 | 0.44 0.00 | -1.33 -1.72", "O9 | -3.10 2.67 -0.46 | -0.02 0.02 0.00 | 0.44 0.44 | -1.33 -1.33", "O10 | 3.86 1.35 -0.46 | 0.00 0.00 0.00 | 0.44 0.41 | -1.33 -1.35", "Al3 | -2.45 -4.12 0.35 | 0.08 -0.01 -0.06 | 0.01 0.00 | 2.59 2.59", "Al4 | 0.02 -5.54 -1.44 | -0.02 0.02 0.06 | 0.02 0.00 | 2.59 2.59", "O11 | -3.85 -4.10 1.63 | 0.02 -0.01 -0.01 | 0.00 0.00 | -1.73 -1.72"]}, "curves_in_HSE06": {"columns": "x | Q in u½Å | the cell's energy in eV above its own minimum, of Ca_Al(+2) | of Ca_Al(+1). Brackets mark a point that the curve leaves out, as one charge's electrons are changing their state there or before it, and a dash one that wasn't obtained.", "points": ["-1.57 | -2.63 | 2.610 | –", "-1.16 | -1.96 | 1.408 | –", "-0.78 | -1.30 | 0.610 | (1.742)", "-0.40 | -0.66 | 0.155 | (1.291)", "0.00 | 0.00 | 0.000 | (1.081)", "0.25 | 0.42 | 0.057 | 0.728", "0.50 | 0.84 | 0.214 | 0.329", "0.75 | 1.26 | 0.430 | 0.083", "1.00 | 1.68 | (0.619) | 0.000", "1.33 | 2.23 | (0.803) | 0.145", "1.66 | 2.79 | – | 0.608", "2.00 | 3.35 | – | 1.410", "2.34 | 3.93 | – | 2.612"]}, "host_crystal": {"primitive_cell_Å": ["-4.7596 0.0000 0.0000", "2.3798 -4.1219 0.0000", "-2.3798 1.3740 4.3321"], "supercell_matrix": [[-2, -3, -1], [0, 2, -1], [3, 0, -1]], "nearest_image_Å": 12.7, "means_over_directions_in_r²SCAN": {"optical_permittivity": 3.1, "static_permittivity": 10.1, "mean_longitudinal_optical_phonon_meV": 108}, "masses_of_one_band_and_valley_in_HSE06": {"electron": {"density_of_states": 0.38, "harmonic_mean": 0.38}, "hole": {"density_of_states": 2.1, "harmonic_mean": 0.9}}}, "notes_on_the_results": {"notes_with_values_in_HSE06_unless_they_name_another_method": ["In the search for starts Ca_Al(+2) had another spin within 0.1 eV, so its spin is undecided.", "In HSE06 and DD-r²SCAN the carrier changes its orbital on the defect between the minima. The curves keep to one orbital, so barriers beyond that change are less sure.", "In r²SCAN the level lies outside the gap, so one of the two charges would give up its carrier to a band.", "In r²SCAN the level stops moving along the line before it reaches the conduction band. An excited state, which an extended curve may follow, or other motions could still take it there, so this doesn't show that electrons are captured slowly.", "In r²SCAN the carrier moves to other atoms on the way to the conduction band, and the curves follow it. Its first orbital might still reach the band."]}, "run_times": ["HSE06 relaxation and search for lower electronic states in our DFT code, 3 runs (190 atoms): 20 to 35 s each on one H200.", "HSE06 in our DFT code: both charges' relaxations, the points of both curves, and the searches for lower electronic states (190 atoms): 158 s on one H200.", "HSE06 relaxation of the perfect supercell, and band edges in the primitive cell, in our DFT code (190 atoms): 22 s on one H200.", "HSE06 electron–phonon couplings with the band edges in our DFT code (190 atoms): 121 s on one H200.", "DD-r²SCAN in our DFT code: both charges' relaxations, the points of both curves, and the searches for lower electronic states (190 atoms): 321 s on one H200.", "DD-r²SCAN relaxation of the perfect supercell, and band edges in the primitive cell, in our DFT code (190 atoms): 14 s on one H200.", "HISS in our DFT code: both charges' relaxations, the points of both curves, and the searches for lower electronic states (190 atoms): 240 s on one H200.", "HISS relaxation of the perfect supercell, and band edges in the primitive cell, in our DFT code (190 atoms): 28 s on one H200.", "r²SCAN in our DFT code: both charges' relaxations, the points of both curves, and the searches for lower electronic states (190 atoms): 1,034 s on 32 vCPUs (Intel Xeon).", "r²SCAN relaxation of the perfect supercell, and band edges in the primitive cell, in our DFT code (190 atoms): 12 s on 32 vCPUs (AMD EPYC)."]}